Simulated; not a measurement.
{"formula": "ScNb5", "space_group": "Cmmm", "property": "optical response and colour of a metal", "method": {"name": "r²SCAN", "program": "dft", "known_error": "In our tests on 21 metals, its reflectance near 633 nm missed the measured one by 4 percentage points in the median, but by 19 to 28 in copper, TiN and AuAl₂, and in an earlier test by 38 in VN."}, "notes": ["The spectrum is that of independent particles, without local fields or spin–orbit coupling. The free electrons' damping isn't calculated, but taken as 0.1 eV. The transitions between bands are smeared by 0.1 eV, and their lifetimes, which would smooth peaks and dips, are left out.", "A reflectance is a flat surface's at normal incidence, and the colour is that of its mirror reflection in daylight. They and ε are means over polarisations. The film is free-standing and has that mean ε, and the sunlight is AM1.5G. The sphere is far smaller than the wavelength, and a value for a range is a mean over photon energy.", "The lowest plasmon is taken as the first energy at which ε₁ rises through zero with an ε₂ under 2, or under 5 if that zero is sharp. The strongest peak of energy loss can lie far higher. Over 8 eV ε₁ often grazes zero, so the plasmon can be many eV wide, and another zero could have counted. Its energy hasn't been tested against measurement."], "structure": {"cell": {"a": 4.745, "b": 9.916, "c": 4.777}, "sites": [["Sc", "2a", 0, 0, 0], ["Nb", "2c", 0.5, 0, 0.5], ["Nb", "4i", 0, 0.3246, 0], ["Nb", "4j", 0, 0.1763, 0.5]], "relaxed_in": "r²SCAN", "starting_structure": "a calculated one from the Alexandria database"}, "values": {"unscreened_plasma_energy_of_free_electrons_eV": 5.09, "least_unscreened_plasma_energy_over_polarisations_eV": 4.01, "polarisation_of_plasmon_and_onset": "along a", "lowest_plasmon_eV": 10.21, "interband_onset_eV": null, "reflectance_percent": {"450 nm": 52, "550 nm": 54, "633 nm": 61, "650 nm": 63}, "permittivity_at_633_nm": {"ε1": -7.7, "ε2": 16}, "interband_ε2": {"0.5 eV": 146, "0.75 eV": 67, "1 eV": 45, "1.25 eV": 34, "1.5 eV": 26, "2 eV": 16, "3 eV": 16, "5 eV": 15}, "plasmonic_quality_−ε1/ε2_at_633_nm": 0.47, "colour_CIELAB": {"L*": 79, "a*": 3, "b*": 3, "C*": 5}, "sunlight_absorbed_by_an_opaque_piece_percent": 32, "daylight_through_a_10_nm_film_percent": 26, "width_of_hyperbolic_range_eV": 0.0, "absorption_of_a_small_sphere_in_water_um2_per_um3": {"400 to 700 nm": 15, "700 to 1350 nm": 3.5}, "mean_interband_ε2_from_800_to_2500_nm": 54}, "ground_state": {"method": "r²SCAN", "program": "dft", "energy_above_hull_meV_per_atom": 107, "magnetic_order": "none"}, "notes_on_the_results": {"notes": ["The free electrons' plasma energy is 5.09 eV (5.6 along a, 4.0 along b and 5.5 along c). The plasmon is given for light polarised along a, where the crystal conducts best. That polarisation's ε₁ first rises through zero at 2.46 eV, but with an ε₂ of 18 that is too damped to count as a plasmon. The lowest zero that is sharp, or has little loss, is the plasmon at 10.21 eV.", "Up to 8 eV, the mean ε₂ of the transitions between bands has local peaks of 19 at 4.6 eV and 3.5 at 7.6 eV. For light polarised along a, the ε₂ of the transitions between bands is already over 1 at 0.3 eV, the lowest energy that is looked at, so no onset is given. A clear window, in which it stays under 1 just above the plasmon, is looked for only where the plasmon lies under 5 eV.", "At 633 nm, depending on the polarisation, it reflects 58% along a, 66% along b and 60% along c, a contrast of 9 points by the unrounded values.", "The absorption of a small sphere of it in water has no strong, clear peak between 0.5 and 5 eV. The sphere's plasmon needs ε₁ near −3.5 and a small ε₂.", "From 3.14 eV to 3.73 eV, ε₁ is negative for one polarisation and positive for another, and that is the widest of several such stretches. But to count as hyperbolic it has to be larger in size than ε₂ in both, and no such range is 0.05 eV wide. Within that stretch it comes nearest at 3.58 eV, where ε is −0.76 + 17i along a, 0.74 + 16i along b and −0.71 + 16i along c."]}, "run_times": {"this_property": ["r²SCAN single point with independent-particle optics (6 atoms, 640 k-points, 320-point k-mesh for the optics, 104 bands, k·p interpolation between the k-points): 2.1 min on 4 vCPUs (Intel Xeon)."]}}